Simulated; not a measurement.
{"formula": "Sc2S3", "space_group": "P-1", "property": "point defect", "of": {"defect": "interstitial Sc"}, "method": {"name": "HSE06 supercell at one k-point, with the atoms held where r²SCAN left them after a search in PBEsol, and corrected for its size", "program": "VASP 6.6.1, with our DFT code for the band gap and the permittivities, and pydefect 0.10.1 for the correction"}, "notes": ["Charges from +3 to +1 were calculated, in a supercell of 60 atoms whose images lie 11.1 Å apart. There, at one mean-value k-point, away from Γ, VASP relaxed ten defect structures with PBEsol, and then, with r²SCAN, the best at each charge that the defect held. A relaxation stops, often at its first step in the second functional, once it is predicted to gain under 4 meV more in the first or 8 meV in the second, and that gain is counted. One that runs out of steps may have up to 50 meV left. The size correction (after Kumagai and Oba) uses a static permittivity of 19 to 20 by axis.", "Where Sc has a partly filled d or f shell, its levels are less sure, since its structures and spins come from semilocal functionals, and a hybrid too can misplace such a shell.", "Only its likeliest places were calculated, so a lower one may have been missed. Only the nearest neighbours are listed, so longer bonds may be left out.", "The remaining notes are on the crystal's structure and ground state.", "The gap in r²SCAN is typically 20 to 30% too narrow, by our tests."], "caution": "Some of these results are doubtful; see the notes after them.", "values": {"host_band_gap_eV": 2.23, "stable_charges": null, "transition_levels": [{"charges": "+3/+2", "above_valence_band_eV": null, "below_conduction_band_eV": null}, {"charges": "+2/+1", "above_valence_band_eV": null, "below_conduction_band_eV": null}, {"charges": "+1/0", "above_valence_band_eV": null, "below_conduction_band_eV": null}]}, "structure": {"cell": {"a": 6.41, "b": 6.409, "c": 12.266, "alpha": 79.98, "beta": 85.02, "gamma": 60.04}, "sites": [["Sc", "1a", 0, 0, 0], ["Sc", "1g", 0, 0.5, 0.5], ["Sc", "2i", 0.3324, 0.3327, 0], ["Sc", "2i", 0.3329, 0.8409, 0.4778], ["Sc", "2i", 0.3349, 0.7474, 0.7531], ["S", "2i", 0.0086, 0.7069, 0.8806], ["S", "2i", 0.0258, 0.1134, 0.6186], ["S", "2i", 0.3214, 0.4858, 0.6185], ["S", "2i", 0.3335, 0.0309, 0.8806], ["S", "2i", 0.343, 0.6171, 0.1213], ["S", "2i", 0.3467, 0.218, 0.3815]], "relaxed_in": "r²SCAN", "starting_structure": "a guess, made by putting other elements into another crystal's structure, and relaxing or resizing it with learned potentials"}, "ground_state": {"method": "r²SCAN", "program": "our DFT code", "energy_above_hull_meV_per_atom": 12, "magnetic_order": "none"}, "notes_on_the_results": {"notes": ["VASP then ran HSE06 on two of the defect's structures and on the perfect cell, with the atoms held. Those are the states that were stable in r²SCAN or might become so, with any other spin that lay lowest in PBEsol but that neither of the two could hold, and the hybrid hasn't tested any other charge. The valence-band top is the perfect cell's highest level, moved by r²SCAN's step from its k-point to the true top, and the gap of 2.2 eV is HSE06's by our DFT code.", "As the Fermi level rises through the gap, the defect's charge seems to go from +3 to +2, then +1, then 0. (+3/+2) isn't settled: at a charge of +2, no state was found that holds its electron, but with a calculated band mass of 1.1 free-electron masses that would be bound too tightly for a hydrogen-like model. (+2/+1) isn't settled: at a charge of +2, no state was found that holds its electron, but with a calculated band mass of 1.1 free-electron masses that would be bound too tightly for a hydrogen-like model. (+1/0) isn't settled: at a charge of +1, a further electron may well be held like the one before it, but this method can't show by how much. It isn't known whether the defect can turn negative.", "Counting from the valence-band top, the study from r²SCAN's energies, in the same gap, has (+3/+2) not settled; (+2/+1) not settled; (+1/0) not settled. Not all of that study's levels are settled.", "At a charge of +3, it has 6 S at 2.58 to 2.60 Å.", "In HSE06 some of the charge is in a band at a charge of +2, so that state is left out.", "These further numbers aren't settled. A state at a charge of +2 isn't counted, since some of the charge is in a band. If it is counted, then by HSE06's own states, at +3 and +2, (+3/+2) lies 0.48 eV below the conduction-band bottom. The energy of so spread an electron depends on the cell. At its one k-point, the perfect crystal's lowest empty level lies 0.14 eV above the conduction-band bottom, and the electron gains up to 0.10 eV by exchange with itself.", "The remaining notes are on the crystal's structure and ground state.", "The crystal lies 12 meV per atom above another structure of this formula, one from the Materials Project in space group Fddd."], "on_the_method": {"known_error": "This sort of defect wasn't checked systematically, but donors' levels deeper than 0.1 eV were 0.3 eV from measured ones on average, and anion vacancies' 0.5 eV."}}, "run_times": {"this_property": ["Our DFT code, r²SCAN single point (20 atoms, 24 k-points): 12 s on 4 vCPUs (AMD EPYC).", "Our DFT code, HSE06 single point with band energies (20 atoms, 30 k-points, bands at 5 k-points): 3.9 min on 32 vCPUs (AMD EPYC).", "Our DFT code, r²SCAN single point with band energies (20 atoms, 60 k-points, bands at 4 k-points): 14 s on 16 vCPUs (AMD EPYC).", "Our DFT code, r²SCAN DFPT Γ-point phonons, permittivity and Born charges with their ground state (20 atoms, 40 k-points, further k-points of its own for the field's response): 1.8 min on 16 vCPUs (AMD EPYC).", "pydefect, finite-size charge corrections, 15 runs: 2 to 3 s each on 4 vCPUs, summing to 33 s.", "Its runs, timed or not, include those on the perfect crystal, and the semilocal search for the defect's structures."]}}